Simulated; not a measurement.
{"formula": "CaBe13", "space_group": "Fm-3c", "property": "surface energy and work function", "of": {"face": "(1 1 0)", "termination": "half a plane of CaBe, with Be at 0.47 Å beneath it as cut"}, "method": {"name": "r²SCAN on a slab", "program": "dft", "known_error": "In our r²SCAN tests, work functions were 0.2 eV too low on average and up to 0.7 (37 faces of 16 crystals), and five elements' mean surface energies within 21% of measurement; compounds' are untested."}, "notes": ["The surface stress is rough: in our test on one face of a metal, it went from 0.8 to 1.9 N/m with the mesh and the thickness.", "The cut leaves half of one plane on each side, and a face that ends in a whole plane can have very different values.", "The cut breaks 53.9 Be–Be (2.14 to 2.29 Å) and 32.3 Ca–Be (3.02 Å) bonds per nm², for the two new faces together.", "The slab is bare and stoichiometric. A learned potential (PET-OMat) chose its cut and starting positions, from which r²SCAN relaxed it. A reconstruction may have been missed, and no other thickness was tried."], "structure": {"cell": {"a": 10.247}, "sites": [["Ca", "8a", 0.25, 0.25, 0.25], ["Be", "8b", 0, 0, 0], ["Be", "96i", 0, 0.1119, 0.1766]], "relaxed_in": "r²SCAN", "starting_structure": "a calculated one from the Materials Project", "slab": {"atoms": 84, "thickness_A": 10.9, "surface_cell": {"a": 7.25, "b": 10.25, "gamma": 90.0}}}, "values": {"surface_energy_J_per_m2": 2.33, "work_function_eV": 3.77, "tensile_surface_stress_averaged_over_directions_N_per_m": 1.0, "outer_atoms_move_out_from_slab_middle_A": {"Be": -0.01, "Ca": 0.03}}, "ground_state": {"method": "r²SCAN", "program": "dft", "energy_above_hull_meV_per_atom": 0, "magnetic_order": "none"}, "notes_on_the_results": {"notes": ["Another cut of this face gives 2.33 J/m², as the mean of its two sides."]}, "run_times": {"this_property": ["The learned potential PET-OMat, first guess at the structure, which DFT may not use (28 atoms): 9 s on 4 vCPUs (Intel Xeon).", "The learned potential PET-OMat, screening and relaxations of candidate slabs, 4 runs: from 90 s (at most 112 atoms, 1 face) to 6.0 min (at most 200 atoms, 5 faces) on 16 vCPUs (AMD EPYC), summing to 15 min.", "r²SCAN relaxation in a fixed cell, 7 runs (cell with vacuum): from 15 s (56 atoms, 25 k-points, 4 steps) to 2.0 min (112 atoms, 15 k-points, 5 steps) on 16 vCPUs, summing to 6.8 min.", "r²SCAN single point, 11 runs: from 13 s (28 atoms, 704 k-points) to 4.5 min (112 atoms, 40 k-points, cell with vacuum) on 16 vCPUs, summing to 14 min.", "Together these used 9.7 vCPU-hours.", "These runs were for 7 cuts of its faces together."]}}